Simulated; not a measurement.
{"formula": "SrGe2F6", "space_group": "C2/m", "property": "surface energy and band edges", "of": {"face": "(0 0 1)", "termination": "Ge, with F at 0.10 Å beneath it as cut"}, "method": {"name": "r²SCAN+rVV10 on a slab, with HSE06 for the band edges that are marked so", "program": "dft", "known_error": "In our tests on ten faces, ionisation energies were on average 0.4 eV off in HSE06 and 0.8 in r²SCAN, and up to 1.1 and 1.7 too low (MgO), and seven faces' affinities 0.3 and 0.4 eV off on average, and up to 0.9 and 1.2; the surface energy is untested."}, "notes": ["The cut breaks 6.0 Sr–F (2.69 Å) bonds per nm², for the two new faces together.", "The slab is bare and stoichiometric. A learned potential (PET-OMat) chose its cut, and r²SCAN+rVV10 relaxed it from the crystal's own positions, with its middle held. A reconstruction may have been missed.", "The remaining notes are on the crystal's structure and ground state.", "The gap of a halide in r²SCAN+rVV10 is typically 25 to 35% too narrow, by our tests."], "caution": "Some of these results are doubtful; see the notes after them.", "values": {"surface_energy_J_per_m2": null, "ionisation_energy_eV": 6.55, "electron_affinity_eV": 2.36, "ionisation_energy_hse06_eV": 6.91, "electron_affinity_hse06_eV": 1.94, "gap_at_face_eV": 4.19, "tensile_surface_stress_averaged_over_directions_N_per_m": 0.6, "outer_atoms_move_out_from_slab_middle_A": {"Ge": 0.22}}, "structure": {"cell": {"a": 9.861, "b": 6.725, "c": 4.412, "beta": 79.77}, "sites": [["Sr", "2a", 0, 0, 0], ["Ge", "4i", 0.3339, 0, 0.4411], ["F", "4i", 0.1417, 0, 0.4185], ["F", "8j", 0.1388, 0.3026, 0.8517]], "relaxed_in": "r²SCAN+rVV10", "starting_structure": "a calculated one from the Alexandria database", "slab": {"atoms": 45, "thickness_A": 21.7, "surface_cell": {"a": 5.97, "b": 5.97, "gamma": 68.6}}}, "ground_state": {"method": "r²SCAN+rVV10", "program": "dft", "energy_above_hull_meV_per_atom": 96, "magnetic_order": "none"}, "notes_on_the_results": {"notes": ["Relaxed in a learned potential, the crystal would itself distort in this face's cell. That may have lowered the surface energy by up to 0.14 J/m², so it isn't given as a value. The slab's free planes may have distorted too, so its other values are less sure.", "The remaining notes are on the crystal's structure and ground state.", "The crystal's relaxation moved far from the starting structure.", "The crystal's strongest bonds, judged by their lengths, formed layers before its relaxation, and now form a three-dimensional network."]}, "run_times": {"this_property": ["The learned potential PET-OMat, first guess at the structure, which DFT may not use (9 atoms): 12 s on 4 vCPUs (AMD EPYC).", "The learned potential PET-OMat, screening and relaxations of candidate slabs, 3 runs (at most 128 atoms): from 92 s (1 face) to 12 min (14 faces) on 16 vCPUs (AMD EPYC), summing to 19 min.", "r²SCAN+rVV10 relaxation in a fixed cell, 8 runs (cell with vacuum): from 13 s (27 atoms, 9 k-points, 7 steps) to 1.9 min (72 atoms, 8 k-points, 15 steps) on 16 vCPUs (AMD EPYC), summing to 5.4 min.", "r²SCAN+rVV10 single point, 6 runs: from 7 s (9 atoms, 100 k-points) to 23 s (27 atoms, 9 k-points, cell with vacuum) on 4 vCPUs (AMD EPYC), summing to 84 s.", "r²SCAN+rVV10 single point, 10 runs: from 8 s (18 atoms, 50 k-points) to 36 s (72 atoms, 10 k-points, cell with vacuum) on 16 vCPUs (AMD EPYC), summing to 3.3 min.", "r²SCAN+rVV10 single point with band energies, 4 runs (cell with vacuum): from 27 s (45 atoms, 9 k-points, bands at 13 k-points) to 91 s (72 atoms, 10 k-points, bands at 26 k-points) on 16 vCPUs (AMD EPYC), summing to 3.9 min.", "r²SCAN+rVV10 single point with band energies, 2 runs (9 atoms, bands at 1 k-point): 6 s (45 k-points) and 6 s (50 k-points) on 4 vCPUs (AMD EPYC).", "HSE06 single point with band energies (9 atoms, 45 k-points, bands at 6 k-points): 12 s on 16 vCPUs (AMD EPYC).", "HSE06 single point, 3 runs (27 atoms, cell with vacuum): from 19 s (4 k-points) to 34 s (9 k-points) on 16 vCPUs (AMD EPYC), summing to 82 s.", "Together these used 8.9 vCPU-hours.", "These runs were for 4 cuts of its faces together."]}}